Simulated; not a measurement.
{"formula": "Rb2Na2CeS4", "space_group": "C2/m", "property": "effective masses", "method": {"name": "r²SCAN+rVV10 without spin–orbit coupling or phonons, as the bare bands' conductivity masses, averaged over each edge's carriers at 300 K", "program": "The DFT code and BoltzTraP2 26.3.1"}, "notes": ["A carrier's mass is the harmonic mean over directions.", "The distance to the next band is the least at one k-point, among the states within 0.1 eV of the edge.", "A density-of-states mass gives the effective density of states at 300 K, and can lie under the conductivity mass where a band isn't parabolic.", "Values are capped at 50 mₑ. A heavier mass is only rough, and the interpolation's noise can make it far too light.", "Coordinates of k are in the reciprocal axes of the conventional cell.", "The remaining notes are on the crystal's structure and ground state.", "r²SCAN leaves the 4f electron of trivalent Ce at the Fermi level, which can make an insulator a metal. A partly filled 4f shell has several states in r²SCAN, and a calculation can end in one that is up to 0.1 eV per atom above the lowest.", "The gap in r²SCAN+rVV10 is typically 20 to 30% too narrow, by our tests."], "caution": "Some of these results are doubtful; see the notes after them.", "values": {"electron_mass_mₑ": "over 50", "electron_masses_by_direction_mₑ": {"along b": 26, "at 2° from c": "over 50", "at 2° from the normal to the bc plane": "over 50"}, "electron_density_of_states_mass_mₑ": 31, "effective_density_of_conduction_states_at_300_K_per_cm3": 4.4e+21, "conduction_bottom_at": "Γ", "distance_to_the_next_conduction_band_eV": 0.01, "hole_mass_mₑ": 4.3, "hole_masses_by_direction_mₑ": {"along b": 2.6, "at 2° from a": 3.4, "at 2° from the normal to the ab plane": 36}, "hole_density_of_states_mass_mₑ": 7.2, "effective_density_of_valence_states_at_300_K_per_cm3": 4.8e+20, "valence_top_at": "zone-boundary point k = (1, 0, 0)", "distance_to_the_next_valence_band_eV": 0.0}, "structure": {"cell": {"a": 15.734, "b": 4.289, "c": 7.794, "beta": 111.44}, "sites": [["Rb", "4i", 0.1371, 0, 0.555], ["Na", "4i", 0.32, 0, 0.0244], ["Ce", "2a", 0, 0, 0], ["S", "4i", 0.187, 0, 0.1767], ["S", "4i", 0.4951, 0, 0.229]], "relaxed_in": "r²SCAN+rVV10", "starting_structure": "a calculated one from the Alexandria database"}, "ground_state": {"method": "r²SCAN+rVV10", "program": "dft", "energy_above_hull_meV_per_atom": 61, "magnetic_order": "none"}, "notes_on_the_results": {"notes": ["The conduction band comes within 0.02 eV of its bottom at the zone-boundary point k = (1, 0, 0) too.", "Electrons, whose edge lies at Γ: 25.9 mₑ along b, 610 at 2° from c and 1900 at 2° from the normal to the bc plane, with a harmonic mean of 74. Their band comes within 0.02 eV of that edge at the zone-boundary point k = (1, 0, 0), where the gap counts as direct. Their density-of-states mass, with all bands and valleys, is 31.3 mₑ. At the edge's own wavevector, the next band lies 0.12 eV higher. Among the states within 0.1 eV of the edge, that vertical distance falls to about 0.01 eV.", "HSE06 puts the conduction bottom at zone-boundary point k = (0.5, 0.5, −0.5), so the electrons' masses may differ from these.", "With spin–orbit coupling the conduction bottom is at the zone-boundary point k = (0.5, 0.5, 0), so the electrons' masses may differ from these.", "The conduction band may be cerium's 4f, which r²SCAN misplaces.", "The remaining notes are on the crystal's structure and ground state.", "Its Ce comes out tetravalent, with no moment, which is doubtful in a compound without N, O, F or Cl: in our tests Ce was trivalent in all 30 such compounds that had a gap and a measured structure, though most of their formulas ask for that. So the real crystal, if it exists, may have moments on Ce, and then a narrower gap or none, whatever the method's usual error."], "on_the_method": {"known_error": "We have no test on bands as narrow as its electrons' and holes', whose masses depend strongly on the functional, and whose real carriers often hop as small polarons."}}, "run_times": {"this_property": ["r²SCAN+rVV10 single point with band energies, 5 runs (9 atoms, 48 k-points): from 5 s (bands at 293 k-points) to 19 s (bands at 320 k-points) on 16 vCPUs, summing to 49 s.", "r²SCAN+rVV10 single point with band energies (9 atoms, 48 k-points, bands at 1 k-point): 11 s on 4 vCPUs (Intel Xeon).", "BoltzTraP2, band interpolation and Boltzmann transport (9 atoms, 12 bands, 596 irreducible k-points): 12 s on 4 vCPUs (Intel Xeon).", "Together these used 15 vCPU-minutes."]}}